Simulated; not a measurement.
{"fragment": "CH3CH(CH3)NC(CH3)NC(CH3)CH3", "formula": "C8H16N2", "face": "θ-CuAl₂(101)", "about": "Part of a network of reactions for the thermal atomic layer deposition of CuAl2 on itself. The slab was cut from the crystal at rev-vdW-DF2's lattice (a = 6.044, c = 4.870 Å), and is 6.3 Å thick, with its lowest 42% of atoms held and Al and Cu outermost. In rev-vdW-DF2 its surface energy is 20% above that of the lowest face that was tried, (001), at chemical potentials midway between those of the film's equilibria with its two neighbouring solids. In rev-vdW-DF2's tests of this slab with Cl, CO and an adatom, a finer k-mesh than the energies' moved an energy of adsorption by up to 0.03 eV (2.5%), a wider cell (where the site was the same) by 0.01 eV (1.1%), and more held layers by 0.11 eV (10.4%), where the percentages are of those energies' mean size. By rev-vdW-DF2's static energies this ending would take up more Al even at the film's Al-poor limit, so a lone fragment here binds to a face that would probably be partly covered. The film is taken to be this form of the crystal, though it may grow in another, or be amorphous.", "method": "Plane-wave PAW DFT. rev-vdW-DF2 made the structures and vibrations, from starts that learned potentials proposed, and r²SCAN+rVV10, optB88-vdW and RPBE are single points on those structures. optB88-vdW is close kin to rev-vdW-DF2, so their agreement shows little, and RPBE has no dispersion, so it binds large fragments too weakly. A star marks what is adsorbed. Each fragment is alone in its cell on a clean face, where a film that grows is crowded and rough. Energies are electronic, with no zero-point energy unless they say so. The slab is Al64Cu32, with its lowest 40 atoms held, in a cell of 1.88 nm² by 25 Å, with a dipole correction. Its k-mesh is 2×2 shifted for structures and 2×2 shifted for energies, which are extrapolated from a Gaussian smearing of 0.2 eV. Each energy had a search for lower electronic states. rev-vdW-DF2's also tested for a magnet, and the other methods have spin only where it found one. Free molecules and solids were relaxed in rev-vdW-DF2 too, in cells and meshes of their own, and each method has one cutoff for them and the slab. Atoms count as bonded within 1.22 times the sum of their covalent radii plus 0.1 Å, and hollows of different stacking aren't told apart. Wavenumbers are with the slab held still, so by the reduced mass the stretch of a bond to one of its atoms is too low, by up to about half where that atom is much the lighter.", "search": "The learned potential PET-MAD relaxed 112 starts, which were made by docking it at random sites. It then tried 96 changes to the lowest. Another learned potential relaxed 144 more starts. DFT relaxed 4 of the proposed structures.", "known_errors": ["Against 9 binding energies of H, O and small molecules on Ru, Rh and Ir, derived from measurements, the mean absolute error was 0.33 eV (29% of the mean size) in rev-vdW-DF2, 0.49 (43%) in r²SCAN+rVV10, 0.33 (29%) in optB88-vdW and 0.29 (25%) in RPBE. In rev-vdW-DF2, all of them were too strong. RPBE's error is mostly that of NH₃ and two alkanes, which it binds too weakly or not at all. In rev-vdW-DF2, 7 differences between them of over 0.2 eV (0.61 on average) were 25% off, and 100% had the right sign. So rev-vdW-DF2 missed our pass mark (0.2 eV and 25%, with differences under 50% off and 85% right in sign). Trends between faces are barely tested. No measured case had a halogen, a precursor or a large ligand, or was on Mo or a compound.", "A random 75 early fragments were searched again, about three times as hard and from another seed. In rev-vdW-DF2 that found a state over 0.1 eV lower (3% of a mean formation energy) in 6 of them, by at most 0.8 eV. The larger ones among them had had about 50 to 65 starts on PET-MAD, where later ones have 112."], "adsorption_energy_eV": {"reaction": "CH3CH(CH3)NC(CH3)NC(CH3)CH3(g) → CH3CH(CH3)NC(CH3)NC(CH3)CH3*", "rev-vdW-DF2": -2.26, "r²SCAN+rVV10": -2.57, "optB88-vdW": -2.37, "RPBE": -0.4, "range": "2.17 eV, 114% of their mean size (0.31 eV without RPBE)", "signs": "agree"}, "formation_energy_eV": {"reaction": "8 CH4(g) + 2 NH3(g) → CH3CH(CH3)NC(CH3)NC(CH3)CH3* + 11 H2(g)", "rev-vdW-DF2": 5.63, "r²SCAN+rVV10": 6.37, "optB88-vdW": 5.41, "RPBE": 8.91, "range": "3.50 eV, 53% of their mean size (0.96 eV without RPBE)", "signs": "agree"}, "desorption": {"about": "Whole, by detailed balance with an ideal gas, assuming that every collision sticks with no barrier, on 15 sites a nm². It may react sooner. The adsorbate's atoms vibrate harmonically on a rigid slab, with imaginary modes and those under 50 cm⁻¹ raised to that, which understates the entropy of what is loosely bound.", "°C": [200, 300, 400], "rev-vdW-DF2_zero_point_change_on_adsorbing_eV": 0.04, "free_energy_of_adsorption_at_10_Pa_eV": {"rev-vdW-DF2": [-0.65, -0.32, 0.01], "r²SCAN+rVV10": [-0.96, -0.63, -0.3], "optB88-vdW": [-0.76, -0.42, -0.1]}, "log10_rate_constant_per_s": {"rev-vdW-DF2": [-3.1, 1.0, 3.8], "r²SCAN+rVV10": [-6.4, -1.7, 1.5], "optB88-vdW": [-4.2, 0.1, 3.0], "range": [3.3, 2.7, 2.3]}, "unbound_at_this_structure_or_too_weakly_bound_for_a_rate_in": ["RPBE"]}, "in_rev-vdW-DF2": {"bonded": "C to 1 Al; N to 1 Al and 1 Cu; N to 1 Al", "bonds_to_the_slab_Å": {"C5–Al(s)": [2.07], "N10–Al(s)": [2.08], "N10–Cu(s)": [2.11], "N16–Al(s)": [1.96]}, "own_bonds_Å": {"C1–C5": 1.53, "C5–C6": 1.53, "C5–N10": 1.52, "N10–C11": 1.38, "C11–C12": 1.5, "C11–N16": 1.33, "N16–C17": 1.49, "C17–C19": 1.53, "C17–C23": 1.53}, "bader_charge_e": -1.54, "bader_charges_e": {"C1": -0.0, "C5": -0.28, "C6": 0.0, "N10": -1.28, "C11": 0.96, "C12": 0.02, "N16": -1.37, "C17": 0.3, "C19": 0.03, "C23": 0.01}, "work_function_eV": {"clean": 4.58, "with_it": 3.84}, "d_band_centre_of_the_bonded_atoms_when_clean_eV": -3.3, "largest_move_of_a_slab_atom_Å": 0.37, "wavenumbers_cm-1": "48 66 86 97 109 149 160 165 176 201 207 216 226 229 259 285 322 334 400 409 426 437 495 577 587 702 738 798 865 894 908 913 935 980 983 1009 1013 1086 1109 1111 1121 1133 1158 1281 1302 1341 1345 1351 1356 1366 1373 1409 1415 1421 1427 1434 1438 1442 1446 1449 1465 1495 2787 2895 2901 2936 2942 2951 2951 2955 2977 2979 2999 3008 3015 3023 3071 3116", "poses_and_their_eV_above_it_on_the_structures_mesh": [["C to 1 Al; N to 1 Al and 1 Cu; N to 1 Al", 0.0], ["C to 1 Al; N to 1 Al and 1 Cu; N to 1 Al", 0.04], ["C to 1 Al; N to 1 Cu; N to 1 Al", 0.1], ["C to 1 Al; N to 1 Cu; N to 1 Al", 0.16]], "structure_Å": "C1 0.00 0.00 2.40; H2 -0.26 1.07 2.35; H3 0.08 -0.24 3.48; H4 1.00 -0.12 1.95; C5 -1.06 -0.83 1.67; C6 -2.37 -0.90 2.47; H7 -3.13 -1.51 1.95; H8 -2.79 0.11 2.59; H9 -2.24 -1.31 3.48; N10 -0.62 -2.20 1.20; C11 -0.41 -3.24 2.08; C12 0.05 -2.93 3.48; H13 -0.08 -3.78 4.15; H14 1.11 -2.65 3.46; H15 -0.50 -2.08 3.89; N16 -0.55 -4.48 1.65; C17 -0.19 -5.69 2.45; H18 -0.22 -6.50 1.68; C19 -1.30 -6.06 3.44; H20 -1.39 -5.33 4.27; H21 -1.08 -7.05 3.88; H22 -2.27 -6.12 2.93; C23 1.22 -5.74 3.03; H24 1.33 -5.22 3.99; H25 1.95 -5.31 2.32; H26 1.50 -6.79 3.19; Al(s) -1.53 0.18 -0.08; Al(s) 0.65 -2.17 -0.45; Cu(s) -1.95 -2.55 -0.41; Al(s) -1.38 -4.91 -0.07"}, "run_times": ["a search for a fragment's poses with the learned potential PET-MAD (122 atoms): 1,300 s on 16 vCPUs (AMD EPYC).", "relaxations with a learned potential, and not DFT (122 atoms): 39 s on one shared H100.", "rev-vdW-DF2 relaxation of a slab, 5 runs (96 to 122 atoms): 142 to 451 s each on 16 vCPUs (AMD EPYC, Intel Xeon).", "rev-vdW-DF2 single point on a slab, with a search for lower electronic states, 4 runs (96 to 122 atoms): 40 to 200 s each on 16 vCPUs (AMD EPYC, Intel Xeon).", "r²SCAN+rVV10 single point on a slab, with a search for lower electronic states, 2 runs (96 to 122 atoms): 136 to 143 s each on 16 vCPUs (Intel Xeon).", "optB88-vdW single point on a slab, with a search for lower electronic states, 2 runs (96 to 122 atoms): 31 to 52 s each on 16 vCPUs (AMD EPYC).", "RPBE single point on a slab, with a search for lower electronic states, 2 runs (96 to 122 atoms): 27 to 43 s each on 16 vCPUs (AMD EPYC, Intel Xeon).", "rev-vdW-DF2 force constants of an adsorbate by finite differences in the DFT code, 5 runs (122 atoms): 638 to 2,718 s each on 16 vCPUs (AMD EPYC, Intel Xeon)."]}